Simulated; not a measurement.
{"formula": "DyPS4", "space_group": "I4_1/acd", "property": "Bader charges", "method": {"name": "r²SCAN, with Bader's analysis of the density", "program": "our DFT code", "known_error": "In our tests on ten compounds of lanthanides with 4f in the core, our DFT code's charge on the lanthanide was 0.03 to 0.08 e higher than VASP's, and no other element's differed by more."}, "notes": ["A Bader charge is not an oxidation state: in a salt it's usually smaller, and in an alloy it also counts how the atoms share the space.", "Our own script averages the atoms' charges, and gives any maximum of the density on a bond between two like atoms of a non-metal or metalloid to those atoms.", "The remaining notes are on the crystal's structure and ground state.", "Dy is calculated as trivalent, with its 4f electrons held in the core, so their moment and levels are left out. Its PAW file is pslibrary's, regenerated with an added f projector that was set by agreement with VASP.", "The gap in r²SCAN is usually too narrow, but the 4f levels that are left out, above all Pr's and Tb's, can really lie inside a wide gap, and make the real one narrower still."], "structure": {"origin_choice": 2, "cell": {"a": 10.723, "c": 19.05}, "sites": [["Dy", "8a", 0, 0.25, 0.375], ["Dy", "8b", 0, 0.25, 0.125], ["P", "16e", 0.0376, 0, 0.25], ["S", "32g", 0.0661, 0.0042, 0.8394], ["S", "32g", 0.0878, 0.1134, 0.0033]], "relaxed_in": "r²SCAN", "starting_structure": "a measured one from the Crystallography Open Database"}, "values": {"mean_charges_e": {"Dy": 2.01, "P": 1.68, "S": -0.92}, "mean_basin_volumes_Å3": {"Dy": 16.1, "P": 9.8, "S": 27.7}}, "ground_state": {"method": "r²SCAN", "program": "our DFT code", "energy_above_hull_meV_per_atom": 0, "magnetic_order_without_4f_moments": "none"}, "run_times": {"this_property": ["Our DFT code, r²SCAN single point with Bader charges (48 atoms, 36 k-points): 42 s on 16 vCPUs (AMD EPYC)."]}}